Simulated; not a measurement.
{"formula": "Y3O4Br", "space_group": "Cmcm", "property": "point defect", "of": {"defect": "Br vacancy"}, "method": {"name": "DD-RSH-CAM supercell at one k-point, with the atoms held where r²SCAN left them after a search in PBEsol, and corrected for its size", "program": "VASP 6.6.1, with our DFT code for the band gap and the permittivities, and pydefect 0.10.1 for the correction", "known_error": "Seven anion vacancies' levels were 0.2 eV from measured ones on average."}, "notes": ["Charges from +1 to −3 were calculated, in a supercell of 80 atoms whose images lie 11.6 Å apart. There, at one mean-value k-point, away from Γ, VASP relaxed ten defect structures with PBEsol, and then, with r²SCAN, the best at each charge that the defect held. A relaxation stops, often at its first step in the second functional, once it is predicted to gain under 4 meV more in the first or 8 meV in the second, and that gain is counted. One that runs out of steps may have up to 50 meV left. The size correction (after Kumagai and Oba) uses a static permittivity of 9.4 to 15.0 by axis.", "A charge more negative than −1 would be unusual for this defect, and isn't counted.", "In our tests on nine oxides of Zn, Cd or main-group metals, DD-RSH-CAM's gap was always wider than the measured one, by 0.7 eV on average. So this gap may be too wide, and levels may lie nearer one edge or both than is given.", "The remaining notes are on the crystal's structure and ground state.", "The gap in r²SCAN is typically 20 to 30% too narrow, by our tests."], "caution": "Some of these results are doubtful; see the notes after them.", "structure": {"cell": {"a": 4.064, "b": 11.721, "c": 11.616}, "sites": [["Y", "4c", 0, 0.3819, 0.25], ["Y", "8f", 0, 0.3141, 0.603], ["O", "4c", 0, 0.5666, 0.25], ["O", "4c", 0, 0.809, 0.25], ["O", "8f", 0, 0.27, 0.0896], ["Br", "4a", 0, 0, 0]], "relaxed_in": "r²SCAN", "starting_structure": "a calculated one from the Materials Project"}, "values": {"host_band_gap_eV": 7.19, "stable_charges": [1, 0, -1], "further_charges_may_be_stable": true, "transition_levels": [{"charges": "+1/0", "above_valence_band_eV": 5.22, "below_conduction_band_eV": 1.97}, {"charges": "0/-1", "above_valence_band_eV": 5.99, "below_conduction_band_eV": 1.2}]}, "ground_state": {"method": "r²SCAN", "program": "our DFT code", "energy_above_hull_meV_per_atom": 0, "magnetic_order": "none"}, "notes_on_the_results": {"notes": ["VASP then ran DD-RSH-CAM on five of the defect's structures and on the perfect cell, with the atoms held. Those are the states that were stable in r²SCAN or might become so, and the hybrid hasn't tested any other charge. The valence-band top is the perfect cell's highest level, moved by r²SCAN's step from its k-point to the true top, and the gap of 7.2 eV is DD-RSH-CAM's by our DFT code. DD-RSH-CAM's share of exact exchange falls from 100% at short range to 26% at long range, which is the inverse of the crystal's electronic permittivity, and is half way between at 0.4 Å.", "As the Fermi level rises through the gap, the defect's charge seems to go from +1 to 0, then −1, then −2. (+1/0) lies 5.22 eV above the valence-band top and 1.97 eV below the conduction-band bottom. (0/−1) lies 5.99 eV above the valence-band top and 1.20 eV below the conduction-band bottom. (−1/−2) isn't settled, and came out 6.98 eV above the valence-band top and 0.21 eV below the conduction-band bottom.", "Counting from the valence-band top, the study from r²SCAN's energies, in HSE06's gap of 5.8 eV, has (+1/0) at 4.16 eV; (0/−1) at 4.90 eV. That puts (+1/0) 1.61 eV and (0/−1) 0.88 eV below HSE06's conduction-band bottom.", "At a charge of +1, its 10 nearest Y (at first 3.21 to 3.87 Å away) move about 0.05 Å outwards, and its 12 nearest O (at first 3.33 to 3.67 Å away) move about 0.05 Å inwards. At a charge of 0, with one unpaired electron and 47% of the atoms' spin on four Y, its 10 nearest Y (at first 3.21 to 3.87 Å away) move by under 0.05 Å on average, and its 12 nearest O (at first 3.33 to 3.67 Å away) move by under 0.05 Å on average. At a charge of −1, its 10 nearest Y (at first 3.21 to 3.87 Å away) move about 0.05 Å inwards, and its 12 nearest O (at first 3.33 to 3.67 Å away) move about 0.05 Å outwards. At a charge of −2, with one unpaired electron and 55% of the atoms' spin on four Y, its 10 nearest Y (at first 3.21 to 3.87 Å away) move about 0.1 Å inwards, and its 12 nearest O (at first 3.33 to 3.67 Å away) move about 0.05 Å outwards.", "That near the conduction-band bottom, and at so high a charge, (−1/−2) may not lie in the gap at all, given the error of the correction for the cell's size. At a charge of −2 the defect has more electrons than its kind usually holds. The extra electrons may be trapped on the host's atoms beside it, and no run shows whether they would be lower if trapped far away."]}, "run_times": {"this_property": ["Our DFT code, r²SCAN DFPT permittivity and Born charges with their ground state (16 atoms, 40 k-points, further k-points of its own for the field's response): 18 s on 16 vCPUs (AMD EPYC).", "Our DFT code, RPA@r²SCAN dielectric matrix at one q-point with its ground state (16 atoms, 3 k-points, 1,154 empty bands, 150 eV screening cutoff): 25 s on 16 vCPUs (AMD EPYC).", "Our DFT code, DD-RSH-CAM single point (16 atoms, 24 k-points): 42 s on 16 vCPUs (AMD EPYC).", "Our DFT code, DD-RSH-CAM's screened stand-in single point with band energies (16 atoms, 24 k-points, bands at 1 k-point): 51 s on 16 vCPUs (AMD EPYC).", "Our DFT code, r²SCAN single point (16 atoms, 40 k-points): 7 s on 4 vCPUs (Intel Xeon 6975P-C).", "Our DFT code, HSE06 single point with band energies (16 atoms, 24 k-points, bands at 1 k-point): 62 s on 16 vCPUs (AMD EPYC).", "Our DFT code, r²SCAN single point with band energies (16 atoms, 96 k-points, bands at 4 k-points): 12 s on 4 vCPUs (AMD EPYC).", "Our DFT code, r²SCAN DFPT Γ-point phonons, permittivity and Born charges with their ground state (16 atoms, 40 k-points, further k-points of its own for the field's response): 46 s on 16 vCPUs (AMD EPYC).", "pydefect, finite-size charge corrections, 15 runs: 2 to 4 s each on 4 vCPUs, summing to 39 s.", "Its runs, timed or not, include those on the perfect crystal, and the semilocal search for the defect's structures."]}}